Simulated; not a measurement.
{"formula": "Sr6SbAs2P", "space_group": "P2_1/c", "property": "electric field gradients and quadrupole couplings", "method": {"name": "r²SCAN+rVV10", "program": "dft", "known_error": "In our tests on 74 crystals, 83 quadrupole couplings of various elements lay typically 10% from the measured ones, and within 25% four times in five, though small ones can be far off."}, "notes": ["The gradients are for atoms at rest. Vzz is the tensor's principal value of largest size. A coupling is the size of eQVzz/h, for the isotope's tabulated quadrupole moment Q (Stone, IAEA, INDC(NDS)-0833, 2021). A site's number counts its element's sites in the structure's order.", "Spin–orbit coupling is left out, which can move the gradients at and beside Sb. In our tests it moved some heavy elements' by next to nothing, and Bi's in Bi₂Se₃ by over half.", "The remaining notes are on the crystal's structure and ground state.", "The gap in r²SCAN+rVV10 is typically 20 to 30% too narrow, by our tests."], "caution": "Some of these results are doubtful; see the notes after them.", "structure": {"cell": {"a": 7.833, "b": 8.307, "c": 13.471, "beta": 123.64}, "sites": [["Sr", "4e", 0.1329, 0.1625, 0.4569], ["Sr", "4e", 0.2088, 0.7059, 0.3915], ["Sr", "4e", 0.4165, 0.1011, 0.2628], ["Sb", "2a", 0, 0, 0], ["As", "4e", 0.2098, 0.0623, 0.7244], ["P", "2d", 0.5, 0, 0.5]], "relaxed_in": "r²SCAN+rVV10", "starting_structure": "a calculated one from the Alexandria database"}, "values": {"sites": {"Sr1": {"Vzz_1e21_V_per_m2": -8.78, "asymmetry": 0.74, "isotope": "87Sr", "quadrupole_coupling_size_MHz": 64.8, "highest_NQR_line_MHz": 10.3}, "Sr2": {"Vzz_1e21_V_per_m2": 7.25, "asymmetry": 0.74, "isotope": "87Sr", "quadrupole_coupling_size_MHz": 53.5, "highest_NQR_line_MHz": 8.5}, "Sr3": {"Vzz_1e21_V_per_m2": 7.92, "asymmetry": 0.48, "isotope": "87Sr", "quadrupole_coupling_size_MHz": 58.4, "highest_NQR_line_MHz": 9.55}, "Sb": {"Vzz_1e21_V_per_m2": 13.4, "asymmetry": 0.67, "isotope": "121Sb", "quadrupole_coupling_size_MHz": 176, "highest_NQR_line_MHz": 49.1}, "As": {"Vzz_1e21_V_per_m2": -4.1, "asymmetry": 0.73, "Vzz_axis": "at 33° to its shortest bond (to Sr)", "isotope": "75As", "quadrupole_coupling_size_MHz": 30.9, "highest_NQR_line_MHz": 16.7}, "P": {"Vzz_1e21_V_per_m2": 2.56, "asymmetry": 0.89}}}, "ground_state": {"method": "r²SCAN+rVV10", "program": "dft", "energy_above_hull_meV_per_atom": 97, "magnetic_order": "none"}, "notes_on_the_results": {"notes": ["By Löwdin's projections, As's p orbital along the axis of Vzz holds 1.39 electrons, and the two across it 1.36 each on average. These counts move charge from anions to cations, so they compare only between sites with like neighbours, and to about 0.03 electron. In our tests an imbalance of under 0.2 electron followed the gradient poorly.", "Where the asymmetry is near 1, Vzz's sign and axis say little."]}, "run_times": {"this_property": ["r²SCAN+rVV10 single point with electric field gradients (20 atoms, 60 k-points): 19 s on 16 vCPUs (AMD EPYC).", "r²SCAN+rVV10 single point (20 atoms, 60 k-points): 25 s on 16 vCPUs (AMD EPYC).", "Together these used 12 vCPU-minutes."]}}